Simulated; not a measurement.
{"formula": "Mg3ZnGa12", "space_group": "P4/mmm", "property": "Bader charges", "method": {"name": "r²SCAN, with Bader's analysis of the density", "program": "our DFT code", "known_error": "In our tests on over 100 crystals, our DFT code's and VASP's mean charges of an element differed by 0.01 e in the median, and by about 0.3 e at most, in perchlorates, where our DFT code's match a calculation with all the electrons."}, "notes": ["Sites are numbered by element in the order of the structure's list, and are given only where an element's atoms differ by 0.05 e or more.", "A Bader charge is not an oxidation state: in a salt it's usually smaller, and in an alloy it also counts how the atoms share the space.", "Our own script averages the atoms' charges, and gives any maximum of the density on a bond between two like atoms of a non-metal or metalloid to those atoms.", "Electrons between the atoms, as in an electride, count as an atom's unless the density has a maximum there."], "structure": {"cell": {"a": 4.134, "c": 16.483}, "sites": [["Mg", "1a", 0, 0, 0], ["Mg", "2g", 0, 0, 0.2523], ["Zn", "1b", 0, 0, 0.5], ["Ga", "1c", 0.5, 0.5, 0], ["Ga", "1d", 0.5, 0.5, 0.5], ["Ga", "2h", 0.5, 0.5, 0.2504], ["Ga", "4i", 0, 0.5, 0.1262], ["Ga", "4i", 0, 0.5, 0.3799]], "relaxed_in": "r²SCAN", "starting_structure": "a calculated one from the Alexandria database"}, "values": {"mean_charges_e": {"Mg": 1.58, "Zn": 0.12, "Ga": -0.4}, "charges_of_unlike_sites_e": {"Ga1": -0.52, "Ga2": -0.07, "Ga3": -0.53, "Ga4": -0.53, "Ga5": -0.27}, "mean_basin_volumes_Å3": {"Mg": 6.3, "Zn": 15.3, "Ga": 20.6}}, "ground_state": {"method": "r²SCAN", "program": "our DFT code", "energy_above_hull_meV_per_atom": 93, "magnetic_order": "none"}, "run_times": {"this_property": ["Our DFT code, r²SCAN single point with Bader charges (16 atoms, 768 k-points): 25 s on 16 vCPUs (Intel Xeon)."]}}